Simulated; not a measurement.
{"formula": "BaGe3", "space_group": "I4/mmm", "property": "optical response and colour of a metal", "method": {"name": "r²SCAN", "program": "dft", "known_error": "In our tests on 21 metals, its reflectance near 633 nm missed the measured one by 4 percentage points in the median, but by 19 to 28 in copper, TiN and AuAl₂, and in an earlier test by 38 in VN."}, "notes": ["The spectrum is that of independent particles, without local fields or spin–orbit coupling. The free electrons' damping isn't calculated, but taken as 0.1 eV. The transitions between bands are smeared by 0.1 eV, and their lifetimes, which would smooth peaks and dips, are left out.", "The lowest plasmon is taken as the first energy at which ε₁ rises through zero with an ε₂ under 2, or under 5 if that zero is sharp. The strongest peak of energy loss can lie far higher. Over 8 eV ε₁ often grazes zero, so the plasmon can be many eV wide, and another zero could have counted. Its energy hasn't been tested against measurement.", "The remaining notes are on the crystal's structure and ground state.", "A real form can lie above another if it is made at high pressure or temperature. DFT can also misrank two forms, as r²SCAN puts rutile above anatase, and hcp Co above bcc."], "caution": "The crystal's structure or ground state is in some doubt; see the notes after the results.", "values": {"unscreened_plasma_energy_of_free_electrons_eV": 4.48, "least_unscreened_plasma_energy_over_polarisations_eV": 2.02, "polarisation_of_plasmon_and_onset": "across c", "lowest_plasmon_eV": 12.56, "interband_onset_eV": null, "reflectance_percent": {"450 nm": 53, "550 nm": 58, "633 nm": 59, "650 nm": 60}, "permittivity_at_633_nm": {"ε1": -2.1, "ε2": 14}, "dip_in_reflectance": {"wavelength_nm": 440, "reflectance_percent": 52}, "interband_ε2": {"0.5 eV": 96, "0.75 eV": 48, "1 eV": 25, "1.25 eV": 19, "1.5 eV": 19, "2 eV": 14, "3 eV": 16, "5 eV": 6.8}, "plasmonic_quality_−ε1/ε2_at_633_nm": 0.15, "colour_CIELAB": {"L*": 81, "a*": -1, "b*": 4, "C*": 4}, "sunlight_absorbed_by_an_opaque_piece_percent": 38, "daylight_through_a_10_nm_film_percent": 23, "width_of_hyperbolic_range_eV": 0.26, "absorption_of_a_small_sphere_in_water_um2_per_um3": {"400 to 700 nm": 14, "700 to 1350 nm": 3.6}, "mean_interband_ε2_from_800_to_2500_nm": 36}, "structure": {"cell": {"a": 7.819, "c": 12.891}, "sites": [["Ba", "4d", 0, 0.5, 0.25], ["Ba", "4e", 0, 0, 0.1751], ["Ge", "8i", 0.3416, 0, 0], ["Ge", "16m", 0.181, 0.181, 0.4025]], "relaxed_in": "r²SCAN", "starting_structure": "a calculated one from the Materials Project"}, "ground_state": {"method": "r²SCAN", "program": "dft", "energy_above_hull_meV_per_atom": 142, "magnetic_order": "none"}, "notes_on_the_results": {"notes": ["A reflectance is a flat surface's at normal incidence, and the colour is that of its mirror reflection in daylight. They and ε are means over polarisations. The film is free-standing, and the sunlight is AM1.5G. The sphere is far smaller than the wavelength, and a value for a range is a mean over photon energy. The dip is the lowest clear local minimum from 390 to 750 nm, and its place is only rough.", "The crystal is so anisotropic that the film is calculated from the whole tensor of ε, and not from its mean. The film's value is the daylight that passes through flat grains which are much wider than the wavelength, averaged over all their orientations, for unpolarised light that falls face on. A single crystal 10 nm thick would pass 21 to 26%, depending on its orientation. A film whose grains are far smaller than its thickness would pass 24%, by Bruggeman's effective medium. We haven't tested either model of the grains against a measured film, and grains of a size between them can give a value outside both.", "The free electrons' plasma energy is 4.48 eV (5.3 across c and 2.0 along c). The plasmon is given for light polarised across c, where the crystal conducts best. With the transitions between bands, the lowest plasmon lies at 12.56 eV, where that polarisation's ε₁ rises through zero and ε₂, with the free electrons' part, is 0.40.", "For light polarised across c, the ε₂ of the transitions between bands is already over 1 at 0.3 eV, the lowest energy that is looked at, so no onset is given. A clear window, in which it stays under 1 just above the plasmon, is looked for only where the plasmon lies under 5 eV.", "At 633 nm, by axis, ε is −12 + 16i across c and 17 + 11i along c. Depending on the polarisation, it reflects 68% across c and 42% along c, a contrast of 26 points.", "The absorption of a small sphere of it in water has no strong, clear peak between 0.5 and 5 eV, but rises to 85 μm² per μm³ by 5 eV. The sphere's plasmon needs ε₁ near −3.5 and a small ε₂.", "From 1.05 eV to 1.31 eV the crystal is hyperbolic: ε₁ is negative for one polarisation and positive for another, and in both larger in size than ε₂. The loss matters least at 1.13 eV, where ε is −37 + 29i across c and 11 + 8.6i along c. Its lower end is set by the positive ε₁, and just beyond it ε is 9.4 + 9.6i along c. Its upper end is set by the negative ε₁, and just beyond it ε is −25 + 25i across c.", "The remaining notes are on the crystal's structure and ground state.", "Another structure of this formula, one from the Materials Project in space group P6_3/mmc, lies 59 meV per atom below the crystal."]}, "run_times": {"this_property": ["r²SCAN single point with independent-particle optics (16 atoms, 144 k-points, 129 empty bands): 66 min on 4 vCPUs (AMD EPYC)."]}}